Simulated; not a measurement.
{"formula": "Gd3GaO6", "space_group": "Cmc2_1", "property": "band gap and magnetic moments under pressure", "method": {"name": "r²SCAN, from cells of slightly less and more volume with the shape and atoms relaxed, at 0 K", "program": "dft", "known_error": "In our tests of r²SCAN on nine mostly stiff crystals without moments, the gap's dE/d ln V was on average 1.0 eV from the measured one and its dE/dP 7 meV per GPa, though a soft crystal's error per GPa can be many times that, and those tests say nothing of a magnet's slopes."}, "notes": ["The remaining notes are on the crystal's structure and ground state.", "The gap in r²SCAN is typically 20 to 30% too narrow, by our tests.", "r²SCAN can choose the wrong magnetic order, or give one to a crystal that really has none."], "caution": "The crystal's structure or ground state is in some doubt; see the notes after the results.", "structure": {"cell": {"a": 8.984, "b": 11.264, "c": 5.477}, "sites": [["Gd", "4a", 0, 0.1032, 0], ["Gd", "8b", 0.193, 0.3944, 0.0452], ["Ga", "4a", 0, 0.3074, 0.5777], ["O", "4a", 0, 0.2846, 0.2456], ["O", "4a", 0, 0.4594, 0.7142], ["O", "8b", 0.1563, 0.2375, 0.7508], ["O", "8b", 0.16, 0.0152, 0.2741]], "relaxed_in": "r²SCAN", "starting_structure": "a measured one from the Crystallography Open Database"}, "values": {"gap_slope_with_pressure_meV_per_GPa": 16.0, "gap_slope_with_log_volume_eV": -2.3, "least_direct_gap_slope_with_log_volume_eV": -1.96, "log_moment_slope_with_log_volume": 0.02, "hydrostatic_bulk_modulus_GPa": 144}, "ground_state": {"method": "r²SCAN", "program": "dft", "energy_above_hull_meV_per_atom": 0, "band_gap_eV": 4.15, "magnetic_order": "antiferromagnetic", "kind_of_order_is_decided_in_this_method": false}, "notes_on_the_results": {"notes": ["With 2% less and more volume (steps of 0.02 in ln V), and the shape and atoms relaxed, in the same magnetic order, the pressure changes by +3.02 and −2.75 GPa, which is a bulk modulus of 144 GPa. Each 1% of volume changes a by 0.36%, b by 0.39% and c by 0.25%.", "The r²SCAN gap changes by +43 meV when squeezed and by −49 meV when stretched, so dE/d ln V is −2.30 eV and dE/dP is 16.0 meV per GPa.", "The least direct gap changes by +36 meV when squeezed and by −43 meV when stretched, so its dE/d ln V is −1.96 eV and its dE/dP is 13.6 meV per GPa.", "The integral of the spin density's size, which is 2.12 μB per atom, changes by −0.04% when squeezed and by +0.04% when stretched, so d ln m/d ln V is 0.02.", "The remaining notes are on the crystal's structure and ground state.", "The magnetic order is undecided, since the lowest states are too close to rank with confidence."]}, "run_times": {"this_property": ["r²SCAN relaxation in a fixed cell, 6 runs (20 atoms, 175 k-points, spin-polarised): from 1.9 min (3 steps) to 10 min (6 steps) on 16 vCPUs (AMD EPYC), summing to 36 min.", "r²SCAN single point with band energies, 3 runs (20 atoms, 175 k-points, spin-polarised): from 98 s (bands at 52 k-points) to 2.5 min (bands at 25 k-points) on 16 vCPUs (AMD EPYC), summing to 6.3 min.", "Together these used 11 vCPU-hours."]}}